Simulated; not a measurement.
{"formula": "Sc2Te3", "space_group": "P-1", "property": "electric field gradients and quadrupole couplings", "method": {"name": "r²SCAN+rVV10", "program": "dft", "known_error": "In our tests on 74 crystals, 83 quadrupole couplings of various elements lay typically 10% from the measured ones, and within 25% four times in five, though small ones can be far off."}, "notes": ["The gradients are for atoms at rest. Vzz is the tensor's principal value of largest size. A coupling is the size of eQVzz/h, for the isotope's tabulated quadrupole moment Q (Stone, IAEA, INDC(NDS)-0833, 2021). A site's number counts its element's sites in the structure's order.", "Spin–orbit coupling is left out, which can move the gradients at and beside Te. In our tests it moved some heavy elements' by next to nothing, and Bi's in Bi₂Se₃ by over half.", "The remaining notes are on the crystal's structure and ground state.", "With spin–orbit coupling a gap in r²SCAN+rVV10 is usually too narrow, so it needn't be nearer the real one than the gap without."], "caution": "Some of these results are doubtful; see the notes after them.", "structure": {"cell": {"a": 7.132, "b": 7.134, "c": 13.719, "alpha": 94.88, "beta": 95.01, "gamma": 120.01}, "sites": [["Sc", "1a", 0, 0, 0], ["Sc", "1h", 0.5, 0.5, 0.5], ["Sc", "2i", 0.0821, 0.7492, 0.2458], ["Sc", "2i", 0.1693, 0.8359, 0.508], ["Sc", "2i", 0.3284, 0.6641, 0], ["Te", "2i", 0.042, 0.3739, 0.1272], ["Te", "2i", 0.1299, 0.1224, 0.3744], ["Te", "2i", 0.206, 0.5338, 0.6255], ["Te", "2i", 0.2926, 0.2917, 0.8751], ["Te", "2i", 0.3761, 0.0423, 0.1249], ["Te", "2i", 0.4507, 0.7869, 0.3745]], "relaxed_in": "r²SCAN+rVV10", "starting_structure": "a calculated one from the Materials Project"}, "values": {"sites": {"Sc1": {"Vzz_1e21_V_per_m2": 1.96, "asymmetry": 0.04, "Vzz_axis": "towards a neighbouring Te", "isotope": "45Sc", "quadrupole_coupling_size_MHz": 10.4, "highest_NQR_line_MHz": 2.24}, "Sc2": {"Vzz_1e21_V_per_m2": -0.88, "asymmetry": 0.03, "Vzz_axis": "at 53° to its shortest bond (to Te)", "isotope": "45Sc", "quadrupole_coupling_size_MHz": 4.67, "highest_NQR_line_MHz": 1.0}, "Sc3": {"Vzz_1e21_V_per_m2": -0.111, "asymmetry": 0.23, "Vzz_axis": "at 51° to its shortest bond (to Te)", "isotope": "45Sc", "quadrupole_coupling_size_MHz": 0.588, "highest_NQR_line_MHz": 0.125}, "Sc4": {"Vzz_1e21_V_per_m2": -0.82, "asymmetry": 0.02, "Vzz_axis": "at 56° to its shortest bond (to Te)", "isotope": "45Sc", "quadrupole_coupling_size_MHz": 4.35, "highest_NQR_line_MHz": 0.932}, "Sc5": {"Vzz_1e21_V_per_m2": -0.99, "asymmetry": 0.65, "Vzz_axis": "towards a neighbouring Te", "isotope": "45Sc", "quadrupole_coupling_size_MHz": 5.28, "highest_NQR_line_MHz": 1.08}, "Te1": {"Vzz_1e21_V_per_m2": 3.37, "asymmetry": 0.44}, "Te2": {"Vzz_1e21_V_per_m2": 5.74, "asymmetry": 0.86}, "Te3": {"Vzz_1e21_V_per_m2": 5.76, "asymmetry": 0.85}, "Te4": {"Vzz_1e21_V_per_m2": 3.46, "asymmetry": 0.13}, "Te5": {"Vzz_1e21_V_per_m2": 3.42, "asymmetry": 0.13}, "Te6": {"Vzz_1e21_V_per_m2": 5.78, "asymmetry": 0.86}}}, "ground_state": {"method": "r²SCAN+rVV10", "program": "dft", "energy_above_hull_meV_per_atom": 0, "magnetic_order": "none"}, "notes_on_the_results": {"notes": ["Where the asymmetry is near 1, Vzz's sign and axis say little.", "The remaining notes are on the crystal's structure and ground state.", "The ground state's band edges weren't searched for again with spin–orbit coupling, so its gap with that may be too wide.", "In r²SCAN+rVV10, a gap as narrow as this crystal's is often half the real one, or less."]}, "run_times": {"this_property": ["r²SCAN+rVV10 single point with electric field gradients (20 atoms, 96 k-points): 40 s on 16 vCPUs (AMD EPYC)."]}}